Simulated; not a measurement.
{"formula": "Ba2BiInSe5", "space_group": "Cmc2_1", "property": "refractive index and optical absorption", "method": {"name": "r²SCAN+rVV10 by independent particles, moved to HSE06's gap, without excitons, local fields, phonons or spin–orbit coupling", "program": "dft", "known_error": "In our tests on 54 crystals with direct gaps over 1.2 eV, it missed the refractive index measured below the gap by 3% on average, while Abbe numbers were about a quarter too high, and absorption near the edge was often only half the measured."}, "notes": ["If p, d or f levels of Bi form a band edge, spin–orbit coupling mixes them, which can shrink the spread between polarisations.", "The onsets share the error of HSE06's gap. In our tests on 150 semiconductors to which it gave 1 to 4 eV, HSE06 missed the measured gap by 0.3 eV on average, and was up to about 1 eV too narrow in ionic ones."], "caution": "Some of these results are doubtful; see the notes after them.", "values": {"refractive_index_at_long_wavelengths": 2.73, "electronic_permittivity": 7.45, "refractive_index_at_589_nm": 3.09, "refractive_index_at_589_nm_by_polarisation": {"along a": 3.2, "along b": 2.99, "along c": 3.09}, "birefringence_at_long_wavelengths": 0.156, "birefringence_at_589_nm": 0.21, "abbe_number": null, "onset_of_direct_absorption_at_1_per_μm_eV": 2.21, "onset_above_band_gap_eV": 0.43, "onset_of_direct_absorption_at_10_per_μm_eV": 2.95, "direct_absorption_at_589_nm_per_μm": 0.18, "efficiency_of_an_ideal_solar_cell_0.5_μm_thick_by_direct_absorption_percent": 14.5}, "structure": {"cell": {"a": 4.325, "b": 19.093, "c": 13.23}, "sites": [["Ba", "4a", 0, 0.1134, 0], ["Ba", "4a", 0, 0.129, 0.3735], ["Bi", "4a", 0, 0.2163, 0.6632], ["In", "4a", 0, 0.442, 0.2438], ["Se", "4a", 0, 0.045, 0.6322], ["Se", "4a", 0, 0.2847, 0.0177], ["Se", "4a", 0, 0.3125, 0.32], ["Se", "4a", 0, 0.3585, 0.6843], ["Se", "4a", 0, 0.4957, 0.914]], "relaxed_in": "r²SCAN+rVV10", "starting_structure": "a measured one from the Crystallography Open Database"}, "ground_state": {"method": "r²SCAN+rVV10", "program": "dft", "energy_above_hull_meV_per_atom": 0, "magnetic_order": "none"}, "notes_on_the_results": {"notes": ["Every transition is moved up by 0.44 eV, which makes the least direct gap 2.09 eV, as in HSE06. The band gap in HSE06 is 1.78 eV, and without phonons nothing is absorbed between the two.", "The transition across r²SCAN+rVV10's least direct gap, at Γ, is allowed: its Kane energy 2|p|²/m is 1.09 eV, as a mean over polarisations (0.00 along a, 3.3 along b and 0.00 along c). Another strong transition lies only 0.11 eV higher, and isn't counted.", "Some polarisation reaches 1 per μm at 2.13 eV, and at 2.25 eV all of them do, a spread of 0.12 eV. By axis, it is first reached at 2.25 eV along a, 2.13 eV along b and 2.21 eV along c.", "Up to 9 eV, the mean ε₂, smoothed, has peaks of 14 at 4.3 eV and 7.7 at 6.3 eV.", "Light of 589 nm lies above the direct gap, so the index there is the real part of a complex one, which we haven't tested and which can change fast with the wavelength. The mean index rises by 0.3231 from 656 to 486 nm, for an Abbe number of 6.5, which doesn't count, since the crystal absorbs at or near those wavelengths.", "Sunlight (AM1.5G) offers 20.2 mA/cm² above the band gap of 1.78 eV, of which a film 500 nm thick on a mirror, with no reflection at its front, absorbs 10.7 by direct transitions. With only the radiative loss of a perfect absorber with that gap, a film's efficiency would be 14.5%. With so indirect a gap a real film also absorbs with a phonon's help, as silicon does, and could be far more efficient.", "Spin–orbit coupling, which is left out, narrows the least direct gap by 0.18 eV, and may move the onsets by as much. The absorption at 589 nm could then be much stronger.", "The remaining notes are on the crystal's structure and ground state.", "Spin–orbit coupling narrows the gap in r²SCAN+rVV10 little, if at all. In our tests on such compounds of Pb, Bi or Po, that gap was typically 20 to 30% narrower than HSE06's, which may itself be too wide."]}, "run_times": {"this_property": ["HSE06 single point with band energies (18 atoms, 24 k-points, bands at 1 k-point): 67 s on 32 vCPUs (AMD EPYC).", "r²SCAN+rVV10 single point with independent-particle optics, 2 runs (18 atoms, 40 k-points): 3.6 min (1 k-point for the optics, 55 empty bands) and 39 min (116 empty bands) on 4 vCPUs (Intel Xeon).", "Together these used 3.4 vCPU-hours."]}}